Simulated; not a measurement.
{"formula": "HoRh", "space_group": "Pm-3m", "property": "relaxed structure and ground state", "method": {"name": "HSEsol", "program": "our DFT code", "in_general": "The crystal is relaxed with density functional theory in our DFT code, a plane-wave PAW code, using HSEsol, a hybrid of PBEsol with a quarter of exact exchange at short range, with spin. DFT starts from a learned potential's guess (PET-MAD or PET-OMat) where that lies near the starting structure, and from the starting structure too where the guess goes far. A few collinear magnetic orders are tried wherever a moment survives, and the relaxation keeps the starting symmetry unless such an order lowers it. All this is at 0 K, for perfectly ordered crystals, without zero-point energy, spin–orbit coupling, a Hubbard U or long-range dispersion forces. Here r²SCAN relaxes each crystal first and searches its magnetic orders. HSEsol then relaxes it again on a coarser k-mesh, and its energy is corrected to the usual mesh by the change that r²SCAN shows between the two. In HSE06, where we tested it, that leaves an error of about 2 meV per atom in an insulator, and up to 20 in a metal. Where both functionals give a crystal no moments and a gap of over 0.15 eV, and r²SCAN shows that the coarser mesh displaces its structure, that is corrected in the same way.", "caveats": ["Holding 4f in the core can leave false steps in formation energy against La and Lu, which keep it in the valence. We haven't measured them in HSEsol. A frozen 4f shell overstates the lanthanides' contraction. In our r²SCAN tests against measured cells, insulators' volumes were typically 2% too large with Pr or Nd and 1 to 2% too small with Dy to Tm, against 0.5% too large with Y, La or Lu.", "HSEsol keeps HSE06's screening length, which HSE06's authors chose partly by its agreement with 13 solids' measured band gaps.", "Our PAW files hold the 4f electrons of Ho in the core, as those of a trivalent ion, so its 4f moments and levels are left out unless a method treats that shell by name."]}, "notes": ["Ho is calculated as trivalent, with its 4f electrons held in the core, so their moment and levels are left out. Its PAW file is pslibrary's, regenerated by Quantum ESPRESSO 7.5's atomic code with an added f projector that was set by agreement with VASP.", "Holding 4f in the core can leave false steps in formation energy against La and Lu, which keep it in the valence. We haven't measured them in HSEsol. A frozen 4f shell overstates the lanthanides' contraction. In our r²SCAN tests against measured cells, insulators' volumes were typically 2% too large with Pr or Nd and 1 to 2% too small with Dy to Tm, against 0.5% too large with Y, La or Lu.", "HSEsol began from r²SCAN's result, and ran on a coarser k-mesh. Its energy is corrected to the usual mesh by the change that r²SCAN shows between the two, which in a metal leaves it uncertain by 5 to 20 meV per atom."], "values": {"volume_Å3_per_atom": 18.74, "density_g_per_cm3": 11.87, "formation_energy_eV_per_atom": -1.092, "band_gap_eV": 0.0, "magnetic_order_without_4f_moments": "none"}, "structure": {"cell": {"a": 3.347}, "sites": [["Ho", "1a", 0, 0, 0], ["Rh", "1b", 0.5, 0.5, 0.5]], "relaxed_in": "HSEsol", "starting_structure": "a measured one from the Crystallography Open Database", "before_relaxation": {"space_group": "Pm-3m", "cell": {"a": 3.377}, "sites": [["Ho", "1a", 0, 0, 0], ["Rh", "1b", 0.5, 0.5, 0.5]]}}, "measured": ["Measured at an unlisted temperature: a = 3.377 Å (Chamard-Bois et al., Solid State Communications 10, 685, 1972; COD 1523385). The relaxed volume is 2.6% smaller."], "notes_on_the_results": {"notes": ["Relaxed HoRh: space group Pm-3m, 2 atoms in the primitive cell, 18.74 Å³ per atom, 11.87 g/cm³", "Neighbours: Ho has 8 Rh at 2.90 Å and 6 Ho at 3.35 Å. Rh has 8 Ho at 2.90 Å and 6 Rh at 3.35 Å.", "Formation energy: −1.092 eV per atom, from hcp Ho (space group P6_3/mmc, with weak ferromagnetic 5d moments in HSEsol) and fcc Rh (space group Fm-3m).", "Magnetism: no moments. Ho's 4f moment is left out, since its 4f electrons are held in the core. No lower state with moments came from a search in r²SCAN, or from a start with high spins in HSEsol.", "r²SCAN had relaxed the crystal to 19.31 Å³ per atom.", "Band gap (HSEsol): none, so it is a metal."]}, "run_times": {"this_calculation": ["Our DFT code, r²SCAN single point, 6 runs (2 atoms): from 1 s (1,372 k-points, light settings) to 7 s (1,372 k-points, spin-polarised, light settings) on 4 vCPUs, summing to 23 s.", "Our DFT code, r²SCAN relaxation, 3 runs (2 atoms): from 10 s (5,488 k-points, 4 steps) to 40 s (2,916 k-points, spin-polarised, 5 steps) on 4 vCPUs, summing to 74 s.", "Our DFT code, HSEsol single point, 3 runs (2 atoms, 1,024 k-points): from 43 s to 68 s (spin-polarised) on 16 vCPUs, summing to 2.7 min.", "Our DFT code, HSEsol relaxation (2 atoms, 1,024 k-points, 5 steps): 98 s on 16 vCPUs (AMD EPYC).", "Together these used 75 vCPU-minutes."]}}